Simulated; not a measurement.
{"film": "amorphous Ga₂O₃", "defect": "one added H", "method": "Plane-wave PAW DFT in VASP 6.6.1, with the potentials In_d, Ga_d_GW, Zn, O and H, at 450 eV, in a periodic amorphous cell of about 72 metal atoms, made self-consistent at the one k-point (¼, ¼, ¼). Each run begins with a rough one in PBEsol, which in a charged cell gives a BRMIX warning, as it starts from neutral atoms. Every run is a single point at a structure that r²SCAN relaxed in our DFT code, in a cell that a learned potential had quenched. A defect's structure is a minimum from a search about one site. It needn't be the lowest there, nor its charge the stable one. The cell has one defect for about 100 O, and a uniform background cancels any charge. Its O are matched to the perfect film's by the least movement, which also names any vacant site, and a distance from the defect is from the nearest of that site and its H. The O K edge is the absorption of X-rays by one O's 1s electron, in the dipole approximation, as the mean of three polarisations. The cell is made self-consistent, without spin, with a whole 1s electron or half of one taken from that O and from the cell, in the meta-GGA r²SCAN or LAK. With that density held, the empty levels are found at four special k-points. A line's energy is its level, plus the cost in total energy of the whole hole in the same functional, plus one constant for each method, which puts crystalline ZnO's highest peak at 537.6 eV, the median of seven published spectra, which span 1.1 eV. Lines are Gaussians, 1 eV wide at half height, and there are no vibrations or excitations of a second electron. Everything is for 528 to 548 eV. The edge is where the cross-section first reaches 0.25 Mb, the mean energy is weighted by it, and a peak is a maximum that stands out by 3% of the highest. An initial-state shift is the depth of r²SCAN's 1s level with no hole, less the mean in the perfect cell. For that, the levels of the half of the atoms that lie furthest from the defect are aligned with the perfect cell's. The O is the hydroxyl's, or at a vacancy the one within 4 Å whose level the vacancy changes most, up or down. It's compared with the O at the same site of the perfect film. A film's spectrum would be the mean over all its O. The initial-state shifts aren't corrected for the charged defect's periodic images or background. In, Ga and Zn count as bonded to O within 2.65, 2.35 and 2.5 Å, and to H within 2.45, 2.2 and 2.25, and H to O within 1.3.", "film's_making": "The film is modelled by 8 cubic, periodic and stoichiometric cells of 180 atoms, with no surface and no hydrogen of their own. A learned potential cooled each from a melt, at 10 K/ps from 1,900 to 700 K, at no pressure. r²SCAN relaxed the cells to zero pressure, though a cube keeps a shear stress of about 1 GPa, and aged them: it put a vacancy (neutral, and +2) or a proton at each O, or a hydride beside each metal atom, relaxed, undid that and relaxed again, and kept any form that was over 0.04 eV lower with no O–O or metal–metal bond. A wider search can still find lower ones. A sputtered or ALD film isn't made so, and its structure may differ.", "known_errors": "At three sites in r²SCAN with a whole hole, a 3×3×3 mesh in place of the four k-points changed the cross-section by 1% on average, and moved the edge and peaks by at most 0.1 eV, though a faint peak can come or go. No larger cell was tried, and no second code has repeated a spectrum.", "lab_check": "Six measured peaks of crystalline β-Ga₂O₃, In₂O₃ and Mg(OH)₂ were compared with our nearest ones. On the scale that we had fixed beforehand, from the highest peaks of ZnO and MgO, r²SCAN's with a whole hole were 1.0 eV off on average, or 30% of the peaks' spacing, which misses our bar of 15%. That matched different peaks of MgO, so after seeing the spectra we set the scale here on ZnO alone. On it the miss is 0.5 eV (15%) with a whole hole in either functional, which is no fresh test. Half a hole does as well on the oxides, but gives no separate first peak in the hydroxide. The heights weren't checked, and we found no measured spectrum of a film like these or of a defect.", "series": "O K edges: added H atoms in amorphous Ga₂O₃", "cell": {"name": "cell 5, site 112", "atoms_with_no_defect": "Ga72 O108", "side_Å": 12.87, "film's_density_g/cm³": 5.26}, "charge": "+1", "hydrogen_is": "a hydroxyl", "atoms_within_4_Å_of_the_defect_or_described_below,_by_their_numbers_in_this_cell,_xyz_in_Å": "H 180: 0.00 0.00 0.00; O 77: 0.16 0.93 0.25; O 172: -0.42 -1.18 -1.48; Ga 56: 1.65 1.71 -0.69; Ga 19: 0.71 1.33 2.01; O 109: 0.84 -0.35 2.64; Ga 50: -0.82 0.28 -2.65; O 89: 0.58 1.48 -2.30; O 100: -2.79 -0.58 0.21; O 153: -1.02 -2.45 1.07; Ga 68: -1.92 -2.06 -0.62; O 120: -1.98 1.45 -1.77; Ga 26: -2.97 1.16 -0.23; Ga 65: -0.51 -1.71 2.72; O 112: 2.31 1.88 1.34; O 149: 3.08 0.60 -1.20; Ga 6: 0.79 -2.40 -2.27; O 145: -1.89 -0.31 2.90; O 79: -0.40 3.60 -0.09; Ga 29: -1.05 3.08 -1.73; Ga 32: 2.39 -1.33 2.56; O 122: -2.68 2.41 1.12; O 146: -0.37 2.17 3.22; O 179: 3.40 -1.67 1.13", "about_this_form": ["The film doesn't go back once this defect is undone, so its changes include a lasting rearrangement."], "O": "atom 77", "is": "a hydroxyl's O", "neighbours_(and_how_many_O_each_metal_has)": "Ga at 1.88 Å (4 O), Ga at 1.94 Å (5 O); H at 0.976 Å", "from_the_defect_Å": 0.98, "in_the_perfect_film": "Ga at 1.85 Å (4 O), Ga at 1.86 Å (4 O), Ga at 1.92 Å (5 O)", "moved_from_there_Å": 0.19, "initial-state_shift_in_r²SCAN_eV": 1.05, "of_which_the_change_from_the_perfect_film_eV": 0.66, "absorption_in_the_perfect_film": {"cross-section_in_Mb_at_every_0.5_eV_from_528_eV": {"r²SCAN, whole hole": "0.00 0.00 0.00 0.00 0.00 0.00 0.00 0.00 0.01 0.05 0.18 0.48 0.92 1.27 1.27 0.99 0.71 0.74 0.94 0.98 0.99 1.01 0.90 0.72 0.63 0.63 0.60 0.51 0.45 0.40 0.34 0.31 0.31 0.28 0.25 0.24 0.27 0.29 0.32 0.35 0.37", "r²SCAN, half a hole": "0.00 0.00 0.00 0.00 0.00 0.00 0.00 0.01 0.03 0.08 0.18 0.34 0.55 0.81 1.04 1.11 0.92 0.87 1.00 1.09 1.15 1.23 1.12 0.95 0.89 0.88 0.82 0.73 0.65 0.56 0.48 0.44 0.39 0.34 0.31 0.31 0.32 0.35 0.36 0.36 0.40", "LAK, whole hole": "0.00 0.00 0.00 0.00 0.00 0.00 0.00 0.00 0.02 0.06 0.20 0.51 0.91 1.23 1.23 0.98 0.73 0.75 0.88 0.90 0.93 0.97 0.87 0.70 0.61 0.60 0.58 0.49 0.43 0.39 0.34 0.30 0.30 0.28 0.25 0.25 0.27 0.28 0.31 0.33 0.36"}, "peaks_in_eV_(and_Mb)": {"r²SCAN, whole hole": "534.7 (1.32), 538.4 (1.01)", "r²SCAN, half a hole": "535.3 (1.12), 538.5 (1.23)", "LAK, whole hole": "534.7 (1.28), 538.5 (0.97)"}, "edge_eV": {"r²SCAN, whole hole": 533.15, "r²SCAN, half a hole": 533.25, "LAK, whole hole": 533.11}, "mean_energy_eV": {"r²SCAN, whole hole": 538.76, "r²SCAN, half a hole": 539.28, "LAK, whole hole": 538.74}}, "absorption_with_the_defect": {"cross-section_in_Mb_at_every_0.5_eV_from_528_eV": {"r²SCAN, whole hole": "0.00 0.00 0.00 0.00 0.00 0.00 0.00 0.00 0.00 0.00 0.02 0.07 0.15 0.33 0.65 1.03 1.32 1.38 1.18 0.99 1.17 1.28 1.11 0.84 0.69 0.68 0.66 0.63 0.58 0.49 0.44 0.47 0.46 0.42 0.42 0.41 0.35 0.31 0.30 0.33 0.38", "r²SCAN, half a hole": "0.00 0.00 0.00 0.00 0.00 0.00 0.00 0.00 0.00 0.00 0.02 0.06 0.13 0.24 0.39 0.60 0.80 0.84 0.79 0.86 1.01 1.25 1.50 1.43 1.09 0.98 0.95 0.86 0.75 0.63 0.64 0.68 0.62 0.59 0.59 0.53 0.44 0.38 0.37 0.42 0.46", "LAK, whole hole": "0.00 0.00 0.00 0.00 0.00 0.00 0.00 0.00 0.00 0.00 0.02 0.08 0.15 0.33 0.64 1.04 1.40 1.39 1.12 0.95 1.11 1.22 1.03 0.79 0.66 0.65 0.64 0.61 0.58 0.50 0.44 0.45 0.45 0.42 0.41 0.41 0.38 0.33 0.31 0.32 0.36"}, "peaks_in_eV_(and_Mb)": {"r²SCAN, whole hole": "536.4 (1.38), 538.4 (1.29)", "r²SCAN, half a hole": "536.3 (0.84), 539.1 (1.53), 543.4 (0.68)", "LAK, whole hole": "536.2 (1.45), 538.4 (1.23)"}, "edge_eV": {"r²SCAN, whole hole": 534.32, "r²SCAN, half a hole": 534.55, "LAK, whole hole": 534.33}, "mean_energy_eV": {"r²SCAN, whole hole": 539.62, "r²SCAN, half a hole": 540.48, "LAK, whole hole": 539.62}}, "change_from_the_perfect_film_eV": {"edge": {"r²SCAN, whole hole": 1.17, "r²SCAN, half a hole": 1.3, "LAK, whole hole": 1.23}, "mean energy": {"r²SCAN, whole hole": 0.86, "r²SCAN, half a hole": 1.2, "LAK, whole hole": 0.88}}, "run_times": ["r²SCAN ground state, with core levels and field gradients, in VASP, 2 runs (180 to 181 atoms): 764 to 773 s each on 16 vCPUs (AMD EPYC).", "r²SCAN single point with a core hole, and its absorption at that density, in VASP, 2 runs (180 to 181 atoms): 1,945 to 2,827 s each on 16 vCPUs (Intel Xeon).", "r²SCAN single point with half a core hole, and its absorption at that density, in VASP, 2 runs (180 to 181 atoms): 2,452 to 2,606 s each on 16 vCPUs (AMD EPYC, Intel Xeon).", "LAK single point with a core hole, and its absorption at that density, in VASP, 2 runs (180 to 181 atoms): 2,200 to 2,463 s each on 16 vCPUs (AMD EPYC, Intel Xeon).", "LAK ground state, with core levels and field gradients, in VASP, 2 runs (180 to 181 atoms): 717 to 895 s each on 16 vCPUs (AMD EPYC, Intel Xeon)."]}